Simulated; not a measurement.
{"formula": "CrMn2Pt", "space_group": "I4/mmm", "property": "magnetocrystalline anisotropy and orbital moments", "method": {"name": "r²SCAN with spin–orbit coupling, in the projected form, by second variation, summed by tetrahedra", "program": "dft", "known_error": "On 20 ferromagnetic metals in our tests, given their measured structures and orders, it had the measured easy direction for 16 and the anisotropy constant within a factor of two for 10, but another order can reverse its sign. r²SCAN has no unique form for spins that can tilt. On 60 random magnets with small cells, in the DFT code but with smearing, older PAW data and coarser k-meshes, the spin–orbit part in its multicollinear form, which we trust less, differed from the projected form's by a median of 21%, and had the other sign for 6. In the projected form, second variation came within 10% of self-consistent runs for 56 of the 58 of those that had both."}, "notes": ["In the calculated order, spins are opposed in all of the Cr–Mn pairs at 2.71 Å and in none of the Mn–Mn pairs at 2.84 Å. The real crystal's pattern can be another.", "The anisotropy field is 2K/M, the magnetic hardness is √(K/μ₀M²), and the bound on the energy product is for a coercivity as large as that field.", "With so heavy an element, second variation can be a third off a self-consistent result.", "The anisotropy is for 0 K, and includes the dipolar energy. We haven't tested the orbital moments against measurements.", "The remaining notes are on the crystal's structure and ground state.", "r²SCAN can give a metal moments that are too large, or that the real one lacks, and can choose the wrong order.", "r²SCAN's large moments on Mn made several metals' volumes over 5% too large in our tests."], "structure": {"cell": {"a": 4.016, "c": 7.256}, "sites": [["Cr", "2a", 0, 0, 0], ["Mn", "4d", 0, 0.5, 0.25], ["Pt", "2b", 0, 0, 0.5]], "relaxed_in": "r²SCAN", "starting_structure": "a calculated one from the Alexandria database"}, "values": {"anisotropy_constant_MJ_per_m3": 8.65, "anisotropy_energy_meV_per_magnetic_atom": 1.1, "easy_axis": "c", "direction_is_clear_of_the_k_point_error": true, "anisotropy_field_T": 24, "magnetic_hardness_parameter": 3.69, "bound_on_the_energy_product_kJ_per_m3": 159, "spin_magnetisation_T": 0.89, "orbital_moments_μB": {"spins along c": {"Cr": 0.008, "Mn": 0.018, "Pt": 0.072}, "spins along a": {"Cr": -0.004, "Mn": 0.017, "Pt": 0.054}}}, "ground_state": {"method": "r²SCAN", "program": "dft", "energy_above_hull_meV_per_atom": 0, "magnetic_order": "ferrimagnetic"}, "notes_on_the_results": {"notes": ["Spin–orbit coupling is added to the collinear state by second variation. In r²SCAN the spin moments within atomic spheres are Cr −3.34, Mn 3.89, Pt 0.26 μB. The magnetic atoms are taken to be those of Cr and Mn.", "The easy axis is c. Spins at right angles to it, along a, cost 1.05 meV per magnetic atom more, so K = 8.65 MJ/m³, to within about 0.22 from the k-points and how they are summed.", "In meV per magnetic atom, the energy along a less that along c is made of +1.11 from spin–orbit coupling in second variation with smearing, +0.03 from removing the smearing and −0.08 from the dipolar fields between the atoms (without a sample's shape). Half the change in each element's spin–orbit energy is Cr −0.02, Mn +0.02, Pt +1.11. That splits what two elements cause together equally between them, and would add up to the first part if second order were exact.", "Orbital moments are means over a site's atoms, projected on orthogonalised (Löwdin) atomic orbitals, in second variation, and positive where parallel to the atom's spin.", "The dipolar part is summed over the spin density of the run without spin–orbit coupling. It leaves out each atom's field on itself, taking an atom to be all the points that lie nearest to it. With touching spheres as the atoms, it would be −0.09 meV per magnetic atom, in place of −0.08.", "In its projected form, r²SCAN sees the spin density only along the direction that is being tested, so a tilt of the spins away from that direction has no exchange field.", "The finest k-mesh has 19,683 points. The directions' energies are summed on it by tetrahedra, which have no smearing but converge more slowly with the k-mesh. The density, the spin and orbital moments and the elements' shares have a Gaussian smearing of 0.1 eV. The PAW data and the cutoff, of 627 eV, are the defaults of the DFT code."]}, "run_times": {"this_property": ["r²SCAN single point (4 atoms, 9×9×9 k-mesh, spin-polarised): 10 s on 4 vCPUs (Intel Xeon).", "NumPy and SciPy, dipolar sum over the spin density: 2 s on 4 vCPUs (Intel Xeon).", "r²SCAN single point with force-theorem magnetic anisotropy, continued from the converged state, 2 runs (4 atoms, 9×9×9 k-mesh, spin-polarised): 82 s (18×18×18 k-mesh for the non-self-consistent bands) and 2.8 min (27×27×27 k-mesh for the non-self-consistent bands) on 4 vCPUs (Intel Xeon).", "Together these used 17 vCPU-minutes."]}}